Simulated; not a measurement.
{"formula": "SrMg2Al2", "space_group": "I4/mmm", "property": "relaxed structure and formation energy", "method": {"name": "r²SCAN", "program": "dft", "known_error": "On alloys and other crystals with few anions or none in our tests, it missed measured formation enthalpies by 0.05 eV per atom and volumes by 1.5% on average. Its competing phases and elements may have used any of our builds. Put on one zero, their energies agreed within 0.13 meV per atom in nine of ten, but about one magnetic run in fifty ended in another state."}, "notes": ["A learned potential took the relaxation's first steps, and DFT finished it. No distortion of lower symmetry was looked for, except any that an order of spins or orbitals brings, so the crystal may be unstable against one.", "The hull is built from a list of measured and predicted phases of these elements, in the same method. Most of those were relaxed by a learned potential and then loosely by DFT, which in a few left the potential's cell as it was.", "The states at the Fermi level are averaged over about 0.1 eV.", "The formation energy is relative to fcc Sr (ferromagnetic in r²SCAN, unlike the real metal; the moments lower that metal by about 8 meV per Sr atom), hcp Mg and fcc Al.", "Our list of phases has no other structure of this formula, so none was compared."], "values": {"formation_energy_eV_per_atom": -0.154, "energy_above_hull_meV_per_atom": 30, "cohesive_energy_eV_per_atom": 2.63, "band_gap_eV": 0.0, "states_at_fermi_level_per_eV_per_atom": 0.51, "unenhanced_sommerfeld_coefficient_mJ_per_K2_per_mol_of_atoms": 1.2, "density_g_per_cm3": 2.45, "volume_Å3_per_atom": 25.77, "magnetic_order": "none", "dimensions_of_bonding": 3, "is_polar": false, "nearest_neighbours_Å": {"Al–Al": 2.59, "Mg–Al": 2.88, "Sr–Al": 3.51}, "neighbours": {"Sr": "8 Al at 3.51 Å and 8 Mg at 3.80 Å", "Mg": "4 Al at 2.88 Å, 4 Mg at 3.26 Å and 4 Sr at 3.80 Å [distorted cuboctahedron]", "Al": "1 Al at 2.59 Å, 4 Mg at 2.88 Å and 4 Sr at 3.51 Å"}, "lowest_mixture_of_other_formulas": [{"formula": "SrMgAl3", "space_group": "I-4m2", "share_of_atoms": 0.381, "formation_energy_eV_per_atom": -0.228, "structure_is_by_analogy": true}, {"formula": "Sr2Mg17", "space_group": "P6_3/mmc", "share_of_atoms": 0.362, "formation_energy_eV_per_atom": -0.053, "structure_is_from": "the Materials Project"}, {"formula": "SrAl2", "space_group": "Imma", "share_of_atoms": 0.257, "formation_energy_eV_per_atom": -0.3, "structure_is_from": "the Materials Project"}], "energy_above_that_mixture_meV_per_atom": 30}, "structure": {"cell": {"a": 4.617, "c": 12.09}, "sites": [["Sr", "2a", 0, 0, 0], ["Mg", "4d", 0, 0.5, 0.25], ["Al", "4e", 0, 0, 0.3931]], "relaxed_in": "r²SCAN", "before_relaxation": {"source": "a calculated one from the Open Quantum Materials Database", "space_group": "I4/mmm", "cell": {"a": 4.611, "c": 12.113}, "sites": [["Sr", "2a", 0, 0, 0], ["Mg", "4d", 0, 0.5, 0.25], ["Al", "4e", 0, 0, 0.3931]]}}, "notes_on_the_results": {"notes": ["The relaxed crystal is itself among the listed phases, one from OQMD.", "No lower state came from starting with parallel or opposed spins."]}, "run_times": {"relaxation_and_ground_state": ["The learned potential PET-MAD, first guess at the structure, which DFT may not use (5 atoms): 14 s on 4 vCPUs (AMD EPYC).", "r²SCAN single point, 11 runs: from 5 s (5 atoms, 243 k-points, light settings) to 12 s (10 atoms, 128 k-points, spin-polarised, light settings) on 4 vCPUs (AMD EPYC), summing to 87 s.", "r²SCAN relaxation (5 atoms, 288 k-points, 4 steps): 9 s on 4 vCPUs (AMD EPYC).", "r²SCAN single point with band energies (5 atoms, 400 k-points, bands at 153 k-points): 9 s on 4 vCPUs (AMD EPYC).", "Together these used 7.9 vCPU-minutes."]}}